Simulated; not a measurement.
{"formula": "NaCa2IO6", "space_group": "P2_1/c", "property": "electric field gradients and quadrupole couplings", "method": {"name": "r²SCAN", "program": "dft", "known_error": "In our tests on 74 crystals, 83 quadrupole couplings of various elements lay typically 10% from the measured ones, and within 25% four times in five, though small ones can be far off."}, "notes": ["The gradients are for atoms at rest. Vzz is the tensor's principal value of largest size. A coupling is the size of eQVzz/h, for the isotope's tabulated quadrupole moment Q (Stone, IAEA, INDC(NDS)-0833, 2021). A site's number counts its element's sites in the structure's order.", "Spin–orbit coupling is left out, which can move the gradients at and beside I. In our tests it moved some heavy elements' by next to nothing, and Bi's in Bi₂Se₃ by over half.", "The remaining notes are on the crystal's structure and ground state.", "The gap in r²SCAN is typically 20 to 30% too narrow, by our tests."], "caution": "Some of these results are doubtful; see the notes after them.", "structure": {"cell": {"a": 5.517, "b": 5.797, "c": 9.566, "beta": 124.07}, "sites": [["Na", "2a", 0, 0, 0], ["Ca", "4e", 0.2246, 0.0593, 0.7436], ["I", "2d", 0.5, 0, 0.5], ["O", "4e", 0.1769, 0.1749, 0.4543], ["O", "4e", 0.2636, 0.7333, 0.4276], ["O", "4e", 0.3933, 0.0565, 0.2789]], "relaxed_in": "r²SCAN", "starting_structure": "a calculated one from the Materials Project"}, "values": {"sites": {"Na": {"Vzz_1e21_V_per_m2": -0.51, "asymmetry": 0.36, "isotope": "23Na", "quadrupole_coupling_size_MHz": 1.28, "highest_NQR_line_MHz": 0.653}, "Ca": {"Vzz_1e21_V_per_m2": -2.62, "asymmetry": 0.8, "isotope": "43Ca", "quadrupole_coupling_size_MHz": 2.59, "highest_NQR_line_MHz": 0.516}, "I": {"Vzz_1e21_V_per_m2": 0.7, "asymmetry": 0.62, "Vzz_axis": "at 79° to its shortest bond (to O)", "isotope": "127I", "quadrupole_coupling_size_MHz": 11.7, "highest_NQR_line_MHz": 3.29}, "O1": {"Vzz_1e21_V_per_m2": 13.4, "asymmetry": 0.14, "isotope": "17O", "quadrupole_coupling_size_MHz": 8.26, "highest_NQR_line_MHz": 2.47}, "O2": {"Vzz_1e21_V_per_m2": 13.7, "asymmetry": 0.15, "isotope": "17O", "quadrupole_coupling_size_MHz": 8.51, "highest_NQR_line_MHz": 2.54}, "O3": {"Vzz_1e21_V_per_m2": 13.7, "asymmetry": 0.09, "isotope": "17O", "quadrupole_coupling_size_MHz": 8.47, "highest_NQR_line_MHz": 2.54}}}, "ground_state": {"method": "r²SCAN", "program": "dft", "energy_above_hull_meV_per_atom": 0, "magnetic_order": "none"}, "notes_on_the_results": {"notes": ["By Löwdin's projections, I's p orbital along the axis of Vzz holds 0.83 electrons, and the two across it 0.83 each on average. These counts move charge from anions to cations, so they compare only between sites with like neighbours, and to about 0.03 electron. In our tests an imbalance of under 0.2 electron followed the gradient poorly.", "Where the asymmetry is near 1, Vzz's sign and axis say little."]}, "run_times": {"this_property": ["r²SCAN single point with electric field gradients (20 atoms, 150 k-points): 8 s on 16 vCPUs (AMD EPYC).", "r²SCAN single point (20 atoms, 150 k-points): 11 s on 16 vCPUs (AMD EPYC).", "Together these used 5.1 vCPU-minutes."]}}